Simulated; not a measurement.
{"formula": "LaRhPdSn", "space_group": "P-3m1", "property": "electric field gradients and quadrupole couplings", "method": {"name": "r²SCAN", "program": "our DFT code", "known_error": "In our tests on 74 crystals, 83 quadrupole couplings of various elements lay typically 10% from the measured ones, and within 25% four times in five, though small ones can be far off."}, "notes": ["The gradients are for atoms at rest. Vzz is the tensor's principal value of largest size. A coupling is the size of eQVzz/h, for the isotope's tabulated quadrupole moment Q (Stone, IAEA, INDC(NDS)-0833, 2021). A site's number counts its element's sites in the structure's order.", "Spin–orbit coupling is left out, which can move the gradients at and beside Sn. In our tests it moved some heavy elements' by next to nothing, and Bi's in Bi₂Se₃ by over half.", "The gradient at Pd is what is left of large parts that cancel. In our repeats of gradients over 0.3 × 10²¹ V/m² that passed our other checks, our DFT code's and VASP's sizes differed by over a quarter at 3 of 36 sites of Pd and 12 of 55 of Pt."], "caution": "Some of these results are doubtful; see the notes after them.", "values": {"sites": {"La": {"Vzz_1e21_V_per_m2": -9.54, "asymmetry": 0.0, "Vzz_axis": "along c (along its bonds to Pd and Rh)", "isotope": "139La", "quadrupole_coupling_size_MHz": 47.5, "highest_NQR_line_MHz": 10.2}, "Rh": {"Vzz_1e21_V_per_m2": 5.6, "asymmetry": 0.0}, "Pd": {"Vzz_1e21_V_per_m2": 6.36, "asymmetry": 0.0, "isotope": "105Pd", "quadrupole_coupling_size_MHz": 102, "highest_NQR_line_MHz": 30.5}, "Sn1": {"Vzz_1e21_V_per_m2": 13.7, "asymmetry": 0.0}, "Sn2": {"Vzz_1e21_V_per_m2": 15.0, "asymmetry": 0.0}}}, "structure": {"cell": {"a": 4.586, "c": 9.549}, "sites": [["La", "2d", "1/3", "2/3", 0.2406], ["Rh", "2d", "1/3", "2/3", 0.9318], ["Pd", "2d", "1/3", "2/3", 0.5703], ["Sn", "1a", 0, 0, 0], ["Sn", "1b", 0, 0, 0.5]], "relaxed_in": "r²SCAN", "starting_structure": "a calculated one from the Open Quantum Materials Database"}, "ground_state": {"method": "r²SCAN", "program": "our DFT code", "energy_above_hull_meV_per_atom": 43, "magnetic_order": "none"}, "notes_on_the_results": {"notes": ["At Rh, Pd, Sn1 and Sn2, a coarser mesh of k-points may change the gradient by up to a quarter, or by 0.04 × 10²¹ V/m² where it is small."]}, "run_times": {"this_property": ["Our DFT code, r²SCAN single point with electric field gradients (8 atoms, 2,916 k-points): 20 s on 16 vCPUs (AMD EPYC).", "Our DFT code, r²SCAN single point with electric field gradients (8 atoms, 1,125 k-points): 33 s on 4 vCPUs (AMD EPYC).", "Together these used 7.5 vCPU-minutes."]}}